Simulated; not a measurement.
{"formula": "AlH5C6OCl2", "space_group": "P-1", "property": "electric field gradients and quadrupole couplings", "method": {"name": "r²SCAN+rVV10", "program": "dft", "known_error": "In our tests on 74 crystals, 83 quadrupole couplings of various elements lay typically 10% from the measured ones, and within 25% four times in five, though small ones can be far off."}, "notes": ["The gradients are for atoms at rest. Vzz is the tensor's principal value of largest size. A coupling is the size of eQVzz/h, for the isotope's tabulated quadrupole moment Q (Stone, IAEA, INDC(NDS)-0833, 2021). A site's number counts its element's sites in the structure's order.", "Our tests had no ²H. Where water or a CH₃, NH₃ or NH₄ group turns, a measured coupling is an average, and can be far smaller.", "The remaining notes are on the crystal's structure and ground state.", "In a crystal of molecules, the gap in r²SCAN+rVV10 was typically 35 to 45% narrower than by G₀W₀ in our tests."], "caution": "Some of these results are doubtful; see the notes after them.", "values": {"sites": {"Al": {"Vzz_1e21_V_per_m2": 2.73, "asymmetry": 0.32, "isotope": "27Al", "quadrupole_coupling_size_MHz": 9.69, "highest_NQR_line_MHz": 2.85}, "H1": {"Vzz_1e21_V_per_m2": 2.86, "asymmetry": 0.1, "isotope": "2H", "quadrupole_coupling_size_MHz": 0.198, "highest_NQR_line_MHz": 0.153}, "H2": {"Vzz_1e21_V_per_m2": 2.88, "asymmetry": 0.06, "isotope": "2H", "quadrupole_coupling_size_MHz": 0.199, "highest_NQR_line_MHz": 0.152}, "H3": {"Vzz_1e21_V_per_m2": 2.85, "asymmetry": 0.1, "isotope": "2H", "quadrupole_coupling_size_MHz": 0.197, "highest_NQR_line_MHz": 0.153}, "H4": {"Vzz_1e21_V_per_m2": 2.93, "asymmetry": 0.06, "isotope": "2H", "quadrupole_coupling_size_MHz": 0.202, "highest_NQR_line_MHz": 0.155}, "H5": {"Vzz_1e21_V_per_m2": 2.88, "asymmetry": 0.06, "isotope": "2H", "quadrupole_coupling_size_MHz": 0.199, "highest_NQR_line_MHz": 0.152}, "C1": {"Vzz_1e21_V_per_m2": 2.07, "asymmetry": 0.37}, "C2": {"Vzz_1e21_V_per_m2": -4.13, "asymmetry": 0.89}, "C3": {"Vzz_1e21_V_per_m2": 3.14, "asymmetry": 0.11}, "C4": {"Vzz_1e21_V_per_m2": 2.03, "asymmetry": 0.39}, "C5": {"Vzz_1e21_V_per_m2": 2.67, "asymmetry": 0.13}, "C6": {"Vzz_1e21_V_per_m2": 3.12, "asymmetry": 0.12}, "O": {"Vzz_1e21_V_per_m2": 13.0, "asymmetry": 0.56, "isotope": "17O", "quadrupole_coupling_size_MHz": 8.06, "highest_NQR_line_MHz": 2.29}, "Cl1": {"Vzz_1e21_V_per_m2": 12.0, "asymmetry": 0.16, "Vzz_axis": "towards a neighbouring Al", "isotope": "35Cl", "quadrupole_coupling_size_MHz": 23.7, "highest_NQR_line_MHz": 11.9}, "Cl2": {"Vzz_1e21_V_per_m2": 12.4, "asymmetry": 0.13, "Vzz_axis": "towards a neighbouring Al", "isotope": "35Cl", "quadrupole_coupling_size_MHz": 24.5, "highest_NQR_line_MHz": 12.3}}}, "structure": {"cell": {"a": 7.238, "b": 7.849, "c": 8.419, "alpha": 117.23, "beta": 111.87, "gamma": 94.24}, "sites": [["Al", "2i", 0.049, 0.3978, 0.1004], ["H", "2i", 0.0288, 1.0034, 0.2121], ["H", "2i", 0.1962, 0.3241, 0.5373], ["H", "2i", 0.3322, 0.7022, 0.5035], ["H", "2i", 0.4257, 0.3349, 0.8484], ["H", "2i", 0.4898, 0.022, 0.83], ["C", "2i", 0.1327, 0.0084, 0.3471], ["C", "2i", 0.1722, 0.8363, 0.3409], ["C", "2i", 0.2258, 0.1885, 0.531], ["C", "2i", 0.2999, 0.8381, 0.5119], ["C", "2i", 0.354, 0.1942, 0.705], ["C", "2i", 0.3899, 0.0189, 0.6951], ["O", "2i", 0.0802, 0.6545, 0.1557], ["Cl", "2i", 0.1563, 0.6875, 0.8097], ["Cl", "2i", 0.327, 0.3211, 0.1741]], "relaxed_in": "r²SCAN+rVV10", "starting_structure": "a measured one from the Crystallography Open Database"}, "ground_state": {"method": "r²SCAN+rVV10", "program": "dft", "energy_above_hull_meV_per_atom": 161, "magnetic_order": "none"}, "notes_on_the_results": {"notes": ["By Löwdin's projections, Cl1's p orbital along the axis of Vzz holds 1.69 electrons, and the two across it 1.89 each on average; Cl2's p orbital along the axis of Vzz holds 1.69 electrons, and the two across it 1.90 each on average. These counts move charge from anions to cations, so they compare only between sites with like neighbours, and to about 0.03 electron. In our tests such counts followed large changes of a gradient, but not always those of about 10%.", "Where the asymmetry is near 1, Vzz's sign and axis say little."]}, "run_times": {"this_property": ["r²SCAN+rVV10 single point with electric field gradients (30 atoms, 120 k-points): 15 s on 16 vCPUs (AMD EPYC).", "r²SCAN+rVV10 single point (30 atoms, 120 k-points): 29 s on 16 vCPUs (AMD EPYC).", "Together these used 12 vCPU-minutes."]}}